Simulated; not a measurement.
{"formula": "RbH2PO3", "space_group": "P2_1/c", "property": "relaxed structure and formation energy", "method": {"name": "r²SCAN", "program": "dft", "known_error": "On oxides and halides in our tests, it missed measured formation enthalpies by 0.07 eV per atom and volumes by 1% on average. Its competing phases and elements may have used any of our builds. Put on one zero, their energies agreed within 0.13 meV per atom in nine of ten, but about one magnetic run in fifty ended in another state."}, "notes": ["The hull is built from a list of measured and predicted phases of these elements, in the same method. Most of those were relaxed by a learned potential and then loosely by DFT, which in a few left the potential's cell as it was.", "The formation energy leaves out zero-point energy, which matters with so much hydrogen.", "A label such as Rb1 counts that element's sites, in the structure's order.", "The formation energy is relative to bcc Rb, H₂ molecules, black P (measured enthalpies usually start from red P or else from white P, which lies higher) and O₂ molecules.", "Our list of phases has no other structure of this formula, so none was compared.", "The gap in r²SCAN is typically 20 to 30% too narrow, by our tests."], "values": {"formation_energy_eV_per_atom": -1.749, "energy_above_hull_meV_per_atom": 4, "cohesive_energy_eV_per_atom": 4.22, "band_gap_eV": 7.08, "gap_is_direct": false, "least_direct_gap_eV": 7.1, "density_g_per_cm3": 2.75, "volume_Å3_per_atom": 14.34, "magnetic_order": "none", "dimensions_of_bonding": 3, "is_polar": false, "nearest_neighbours_Å": {"H–O": 1.0, "H–P": 1.41, "P–O": 1.5, "Rb–O": 2.9}, "neighbours": {"Rb1": "8 O at 2.90 to 3.19 Å [2 more O at 3.68 to 3.79 Å]", "Rb2": "8 O at 2.90 to 3.35 Å and 5 H at 3.02 to 3.35 Å [2 more O at 3.71 to 3.82 Å]", "H1": "1 P at 1.41 Å and 2 Rb at 3.33 and 3.35 Å", "H2 and H3": "1 O at 1.00 to 1.01 Å, facing 1 O at 1.55 to 1.56 Å (O–H···O 168 to 170°)", "H4": "1 P at 1.41 Å", "P1 and P2": "1 H at 1.41 Å and 3 O at 1.50 to 1.60 Å", "O1, O2 and O6": "1 P at 1.50 to 1.51 Å and 3 Rb at 2.90 to 3.23 Å", "O3 and O4": "1 H at 1.00 to 1.01 Å, 1 P at 1.59 to 1.60 Å and 2 Rb at 2.99 to 3.19 Å", "O5": "1 P at 1.51 Å and 3 Rb (1 at 2.90, 1 at 3.06 and 1 at 3.35 Å)"}, "shortest_distances_of_other_pairs_Å": {"Rb–P": 3.53}, "lowest_mixture_of_other_formulas": [{"formula": "RbH2PO4", "space_group": "Fdd2", "share_of_atoms": 0.686, "formation_energy_eV_per_atom": -1.96, "structure_is_from": "the Materials Project"}, {"formula": "Rb2HPO3", "space_group": "Pnma", "share_of_atoms": 0.2, "formation_energy_eV_per_atom": -2.026, "structure_is_by_analogy": true}, {"formula": "PH3", "space_group": "Pnma", "share_of_atoms": 0.114, "formation_energy_eV_per_atom": -0.032, "structure_is_from": "our own calculations"}], "energy_above_that_mixture_meV_per_atom": 4}, "measured": ["Measured at 150 K: a = 7.530 Å, b = 8.634 Å, c = 12.426 Å and β = 102.46° (Kosterina et al., Russian Journal of Coordination Chemistry, 2001; COD 1567226). The relaxed volume is 1.8% larger. In the measured cell, the relaxed fractional coordinates put every atom but H within 0.05 Å of its measured place, and every H within 0.37 Å. A measured place of H is often rough, above all where it was found with X-rays, which hardly see H and put it too near the atom that it is bonded to.", "Measured: volume 14.09 Å³/atom (150 K, diffraction)."], "structure": {"cell": {"a": 7.547, "b": 8.695, "c": 12.535, "beta": 102.59}, "sites": [["Rb", "4e", 0.0531, 0.0192, 0.2305], ["Rb", "4e", 0.3992, 0.2408, 0.4875], ["H", "4e", 0.1945, 0.5906, 0.0187], ["H", "4e", 0.2676, 0.5916, 0.5487], ["H", "4e", 0.2357, 0.1505, 0.6931], ["H", "4e", 0.3704, 0.6384, 0.2444], ["P", "4e", 0.0719, 0.715, 0.0027], ["P", "4e", 0.4738, 0.5022, 0.2529], ["O", "4e", -0.0008, 0.7368, 0.1036], ["O", "4e", 0.062, 0.1891, 0.604], ["O", "4e", 0.1943, 0.6436, 0.4815], ["O", "4e", 0.3297, 0.1291, 0.7612], ["O", "4e", 0.395, 0.0052, 0.1374], ["O", "4e", 0.4497, 0.5149, 0.847]], "relaxed_in": "r²SCAN", "before_relaxation": {"source": "a measured one from the Crystallography Open Database", "space_group": "P2_1/c", "cell": {"a": 7.53, "b": 8.634, "c": 12.426, "beta": 102.46}, "sites": [["Rb", "4e", 0.0557, 0.0183, 0.2304], ["Rb", "4e", 0.397, 0.2404, 0.4868], ["H", "4e", 0.173, 0.621, 0.021], ["H", "4e", 0.261, 0.611, 0.537], ["H", "4e", 0.268, 0.15, 0.708], ["H", "4e", 0.393, 0.62, 0.224], ["P", "4e", 0.0731, 0.7156, 0.0025], ["P", "4e", 0.4713, 0.504, 0.2538], ["O", "4e", 0.0032, 0.7356, 0.1046], ["O", "4e", 0.0628, 0.1907, 0.6029], ["O", "4e", 0.1918, 0.6439, 0.4808], ["O", "4e", 0.326, 0.125, 0.7618], ["O", "4e", 0.3986, 0.0044, 0.1374], ["O", "4e", 0.4541, 0.514, 0.8469]]}}, "notes_on_the_results": {"notes": ["DFT reaches this structure both by itself and after a learned potential has taken the relaxation's first steps. No distortion of lower symmetry was looked for, except any that an order of spins or orbitals brings, so the crystal may be unstable against one.", "The relaxed crystal is itself among the listed phases, and the Materials Project or the COD lists a sample in its space group.", "No moments survive from a start with parallel spins.", "The band gap is indirect, from Γ to a point near k = (0, 0.33, 0). At their nearest, the two edges' k-points lie 0.24 Å⁻¹ apart. The least direct gap lies at a point near k = (0.14, 0.25, −0.01). Here k is in the reciprocal axes of the conventional cell."]}, "run_times": {"relaxation_and_ground_state": ["The learned potential PET-MAD, first guess at the structure, which DFT may not use (56 atoms): 22 s on 4 vCPUs (AMD EPYC).", "r²SCAN single point, 3 runs (56 atoms): from 12 s (12 k-points, spin-polarised) to 19 s (60 k-points) on 16 vCPUs (AMD EPYC), summing to 45 s.", "r²SCAN relaxation, 2 runs (56 atoms, 12 k-points): 24 s (11 steps) and 30 s (12 steps) on 16 vCPUs (AMD EPYC).", "r²SCAN single point with band energies, 3 runs (56 atoms, 12 k-points): from 17 s (bands at 45 k-points) to 20 s (bands at 33 k-points) on 16 vCPUs (AMD EPYC), summing to 55 s.", "Together these used 43 vCPU-minutes."]}}